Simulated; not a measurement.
{"formula": "HfSeS", "space_group": "P3m1", "property": "phonon spectrum", "method": {"name": "harmonic phonons by finite displacements in r²SCAN+rVV10", "program": "The DFT code for the forces and phonopy 4.13 for the interpolation, with our own scripts for the force constants and sums", "known_error": "In our tests of r²SCAN on insulators without moments, the highest optical frequency at Γ, without any longitudinal shift, was typically 1.3% from the measured one (91 crystals) and the entropy at 298 K 1.2% (62), with nine in ten within about 6 and 4%, but one soft polar mode was 30% too low."}, "notes": ["The force constants are from frozen waves at 8 distinct wavevectors, on a superlattice that is at least 12 Å across.", "The LO–TO splitting is from Born charges and ε∞ found by perturbation theory with r²SCAN.", "The optical frequencies at Γ are without the shift of the longitudinal modes.", "The sums over the modes are given whether or not the crystal survives to each temperature, and leave out anharmonicity and thermal expansion.", "An instability between the calculated wavevectors could be missed, as could a weak one to a uniform strain.", "The Debye temperature is that of a Debye spectrum with the same mean frequency, and can lie far from the usual one, which rests on the sound waves.", "The dispersion's lines are in the reciprocal axes of the conventional cell, and run from Γ up to the wave that doubles the primitive cell. A point with * is interpolated, which is least sure for the lowest branches, and can make a real mode imaginary. At ζ = 0 the longitudinal modes have their shift for that direction.", "The values leave out spin–orbit coupling.", "The remaining notes are on the crystal's structure and ground state.", "With spin–orbit coupling a gap in r²SCAN+rVV10 is usually too narrow, so it needn't be nearer the real one than the gap without."], "caution": "Some of these results are doubtful; see the notes after them.", "values": {"has_imaginary_modes": false, "highest_frequency_cm-1": 316, "optical_frequencies_at_gamma_cm-1": [116, 116, 224, 228, 228, 306], "highest_longitudinal_frequency_at_gamma_cm-1": 316, "frequencies_at_zone_boundary_cm-1": {"A": [22, 22, 42, 118, 118, 224, 228, 228, 316], "L": [58, 78, 132, 137, 184, 202, 236, 289, 299], "M": [60, 78, 135, 137, 184, 203, 235, 291, 300]}, "dispersion_cm-1": {"(ζ, 0, 0)": {"ζ = 0": [0, 0, 0, 116, 175, 224, 228, 292, 306], "ζ = 1/8*": [21, 37, 61, 121, 178, 219, 229, 290, 305], "ζ = 1/4": [42, 59, 103, 131, 183, 208, 231, 287, 304], "ζ = 3/8*": [57, 72, 126, 136, 183, 203, 234, 288, 303], "ζ = 1/2": [60, 78, 135, 137, 184, 203, 235, 291, 300]}, "(ζ, ζ, 0)": {"ζ = 0": [0, 0, 0, 116, 175, 224, 228, 292, 306], "ζ = 1/6*": [46, 70, 110, 144, 182, 204, 239, 285, 301], "ζ = 1/4": [57, 99, 131, 162, 179, 196, 256, 287, 295], "ζ = 1/3*": [58, 124, 127, 171, 176, 193, 267, 288, 294], "ζ = 1/2": [60, 78, 135, 137, 184, 203, 235, 291, 300]}, "(0, 0, ζ)": {"ζ = 0": [0, 0, 0, 116, 116, 228, 228, 228, 316], "ζ = 1/8*": [8, 8, 16, 116, 116, 227, 228, 228, 316], "ζ = 1/4*": [15, 15, 29, 117, 117, 226, 228, 228, 316], "ζ = 3/8*": [20, 20, 38, 118, 118, 225, 228, 228, 316], "ζ = 1/2": [22, 22, 42, 118, 118, 224, 228, 228, 316]}}, "density_of_states": {"bin_width_cm-1": 20, "percent_of_modes": [0, 2, 12, 5, 4, 4, 11, 5, 5, 11, 7, 7, 4, 2, 17, 4]}, "mean_frequency_cm-1": 177, "mean_frequency_by_element_cm-1": {"Hf": 111, "Se": 160, "S": 260}, "debye_temperature_of_the_mean_frequency_K": 339, "widest_gap_cm-1": 0, "zero_point_energy_meV_per_atom": 32.9, "vibrational_free_energy_meV_per_atom": {"50 K": 32, "100 K": 28, "200 K": 9, "298 K": -21, "600 K": -156, "1000 K": -393}, "vibrational_entropy_J_per_K_mol_atoms": {"50 K": 4.3, "100 K": 11.9, "200 K": 24.7, "298 K": 33.6, "600 K": 50.4, "1000 K": 63.0}, "isochoric_heat_capacity_J_per_K_mol_atoms": {"50 K": 7.2, "100 K": 15.0, "200 K": 21.4, "298 K": 23.2, "600 K": 24.5, "1000 K": 24.8}, "isochoric_specific_heat_at_298_K_J_per_g_K": 0.24, "mean_on_site_force_constant_N_per_m": {"Hf": 175, "Se": 130, "S": 134}, "rms_displacement_along_one_axis_at_298_K_Å": {"Hf": 0.094, "Se": 0.091, "S": 0.091}, "rms_displacement_along_one_axis_at_0_K_Å": {"Hf": 0.034, "Se": 0.04, "S": 0.049}, "rms_displacement_by_axis_at_298_K_Å": {"Hf": {"c": 0.12, "perpendicular to c": 0.078}, "Se": {"c": 0.098, "perpendicular to c": 0.086}, "S": {"c": 0.1, "perpendicular to c": 0.087}}}, "structure": {"cell": {"a": 3.69, "c": 6.051}, "sites": [["Hf", "1a", 0, 0, 0], ["Se", "1b", "1/3", "2/3", 0.2655], ["S", "1c", "2/3", "1/3", 0.7708]], "relaxed_in": "r²SCAN+rVV10", "starting_structure": "a calculated one from the Materials Project"}, "ground_state": {"method": "r²SCAN+rVV10", "program": "dft", "energy_above_hull_meV_per_atom": 2, "magnetic_order": "none"}, "notes_on_the_results": {"notes": ["The zone's boundary is listed only where a wave doubles the cell. The softest mode there has 65% of its kinetic energy on Hf, 25% on Se and 10% on S, and moves the atoms mostly perpendicular to c.", "The spectrum has no gap wider than 6 cm⁻¹.", "The displacements are rough, since they rest on long waves that slide layers, chains or molecules past one another.", "The remaining notes are on the crystal's structure and ground state.", "At its size, the gap in r²SCAN+rVV10 is typically 20 to 40% too narrow, by our tests, and can be under half the real one."]}, "run_times": {"this_property": ["r²SCAN+rVV10 single point, 7 runs (3 atoms, 576 k-points): 14 to 26 s each on 4 vCPUs (AMD EPYC), summing to 2.6 min.", "r²SCAN+rVV10 single point, 37 runs: from 6 s (6 atoms, 288 k-points) to 30 s (12 atoms, 144 k-points) on 16 vCPUs (AMD EPYC), summing to 10 min.", "r²SCAN DFPT permittivity and Born charges with their ground state (3 atoms, 243 k-points, 1,125-point k-mesh for the density and further k-points of its own for the field's response): 1.8 min on 4 vCPUs (Intel Xeon Platinum 8259CL).", "phonopy, phonon spectrum and thermal properties from given force constants (3 atoms): 1 s on 4 vCPUs (AMD EPYC).", "phonopy, phonon density of states from given force constants (3 atoms): 1 s on 4 vCPUs (AMD EPYC).", "phonopy, phonon dispersion from given force constants (3 atoms): 1 s on 4 vCPUs (AMD EPYC).", "Together these used 3.0 vCPU-hours."]}}